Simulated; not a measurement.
{"formula": "NiMnO2F2", "space_group": "P2/c", "property": "infrared spectrum", "method": {"name": "r²SCAN+U (U = 2.4 eV on Ni and 1.7 eV on Mn), from the harmonic vibrations at Γ and the Born charges, with those charges from Berry phases, and with the electronic permittivity in HSE06", "program": "dft", "known_error": "In our tests of r²SCAN on 200 measured infrared and Raman lines of 41 crystals, half of the frequencies were within 1.6% and nine in ten within 7%, soft ones worst, but no intensity was compared with a measurement; none of those tests was on a magnet."}, "notes": ["In our tests HSE06's electronic permittivity was 5% below the measured one in MnO, and 7 to 25% below PBEsol+U's in four oxides.", "By symmetry, the optical modes are 8Ag + 10Bg, seen in Raman spectra alone; and 7Au + 8Bu, seen in infrared spectra alone.", "Only a few kinds of bond are examined in naming a mode's motion, so it may also stretch others.", "The lines are at their harmonic, transverse frequencies. Stability away from Γ wasn't calculated. Intensities are areas, averaged over directions and for a mole of the formula as it's written. A relative one has the largest as 100, and is null where symmetry forbids the line. Brackets give the direction of the field that is absorbed. Only the main shares of the kinetic energy are given.", "The remaining notes are on the crystal's structure and ground state.", "In our tests on oxides, the gap in r²SCAN with a U missed measured ones by 0.5 eV on average, and was about as often too wide as too narrow.", "r²SCAN+U can choose the wrong magnetic order, or give one to a crystal that really has none."], "structure": {"cell": {"a": 4.48, "b": 5.483, "c": 4.939, "beta": 89.86}, "sites": [["Ni", "2e", 0, 0.1668, 0.25], ["Mn", "2f", 0.5, 0.6163, 0.25], ["O", "4g", 0.2779, 0.3928, 0.4291], ["F", "4g", 0.2432, 0.1228, 0.9018]], "relaxed_in": "r²SCAN+U (U = 2.4 eV on Ni and 1.7 eV on Mn)", "starting_structure": "a calculated one, made by putting other elements into a structure from the Materials Project or the Crystallography Open Database and relaxing it with the learned potential PET-OMat"}, "values": {"infrared_active_lines": 15, "strongest_line_cm-1": 563, "its_intensity_km_per_mol": 1419, "total_intensity_km_per_mol": 3190, "highest_polar_longitudinal_frequency_cm-1": 749, "lines": [{"frequency_cm-1": 162, "symmetry": "Bg", "relative_intensity": null, "raman_active": true, "kinetic_energy": "F 55%, O 20%, Ni 18%"}, {"frequency_cm-1": 179, "symmetry": "Bu (⊥ b)", "relative_intensity": 0, "raman_active": false, "kinetic_energy": "F 39%, O 33%, Ni 18%"}, {"frequency_cm-1": 190, "symmetry": "Ag", "relative_intensity": null, "raman_active": true, "kinetic_energy": "Ni 67%, Mn 19%"}, {"frequency_cm-1": 192, "symmetry": "Bg", "relative_intensity": null, "raman_active": true, "kinetic_energy": "Ni 84%"}, {"frequency_cm-1": 229, "symmetry": "Bu (⊥ b)", "relative_intensity": 1, "raman_active": false, "kinetic_energy": "F 49%, Mn 25%, Ni 16%"}, {"frequency_cm-1": 244, "symmetry": "Bg", "relative_intensity": null, "raman_active": true, "kinetic_energy": "Ni 68%, F 18%"}, {"frequency_cm-1": 252, "symmetry": "Bu (⊥ b)", "relative_intensity": 6, "raman_active": false, "kinetic_energy": "Ni 46%, O 26%"}, {"frequency_cm-1": 256, "symmetry": "Au (∥ b)", "relative_intensity": 7, "raman_active": false, "kinetic_energy": "F 51%, Ni 42%"}, {"frequency_cm-1": 262, "symmetry": "Bg", "relative_intensity": null, "raman_active": true, "kinetic_energy": "Mn 76%"}, {"frequency_cm-1": 264, "symmetry": "Ag", "relative_intensity": null, "raman_active": true, "kinetic_energy": "F 81%"}, {"frequency_cm-1": 279, "symmetry": "Au (∥ b)", "relative_intensity": 1, "raman_active": false, "kinetic_energy": "F 47%, Ni 21%, O 19%"}, {"frequency_cm-1": 310, "symmetry": "Bg", "relative_intensity": null, "raman_active": true, "kinetic_energy": "O 52%, F 40%"}, {"frequency_cm-1": 311, "symmetry": "Ag", "relative_intensity": null, "raman_active": true, "kinetic_energy": "F 74%"}, {"frequency_cm-1": 319, "symmetry": "Bu (⊥ b)", "relative_intensity": 5, "raman_active": false, "kinetic_energy": "F 43%, Ni 37%"}, {"frequency_cm-1": 339, "symmetry": "Bg", "relative_intensity": null, "raman_active": true, "kinetic_energy": "F 68%"}, {"frequency_cm-1": 351, "symmetry": "Ag", "relative_intensity": null, "raman_active": true, "kinetic_energy": "Mn 38%, F 35%, O 22%"}, {"frequency_cm-1": 352, "symmetry": "Au (∥ b)", "relative_intensity": 10, "raman_active": false, "kinetic_energy": "O 46%, Mn 28%, F 25%"}, {"frequency_cm-1": 364, "symmetry": "Bu (⊥ b)", "relative_intensity": 25, "raman_active": false, "kinetic_energy": "F 67%, Mn 19%"}, {"frequency_cm-1": 381, "symmetry": "Au (∥ b)", "relative_intensity": 5, "raman_active": false, "kinetic_energy": "F 87%"}, {"frequency_cm-1": 388, "symmetry": "Ag", "relative_intensity": null, "raman_active": true, "kinetic_energy": "O 67%, F 25%"}, {"frequency_cm-1": 392, "symmetry": "Bu (⊥ b)", "relative_intensity": 5, "raman_active": false, "kinetic_energy": "F 46%, O 32%"}, {"frequency_cm-1": 395, "symmetry": "Bg", "relative_intensity": null, "raman_active": true, "kinetic_energy": "F 90%"}, {"frequency_cm-1": 415, "symmetry": "Au (∥ b)", "relative_intensity": 16, "raman_active": false, "kinetic_energy": "F 66%, O 29%"}, {"frequency_cm-1": 452, "symmetry": "Bg", "relative_intensity": null, "raman_active": true, "kinetic_energy": "Mn 72%"}, {"frequency_cm-1": 467, "symmetry": "Ag", "relative_intensity": null, "raman_active": true, "kinetic_energy": "F 76%, Mn 19%"}, {"frequency_cm-1": 557, "symmetry": "Bg", "relative_intensity": null, "raman_active": true, "kinetic_energy": "O 89%", "motion": "stretches Mn–O"}, {"frequency_cm-1": 563, "symmetry": "Bu (⊥ b)", "relative_intensity": 100, "raman_active": false, "kinetic_energy": "O 72%, Mn 27%", "motion": "stretches Mn–O"}, {"frequency_cm-1": 574, "symmetry": "Ag", "relative_intensity": null, "raman_active": true, "kinetic_energy": "O 94%", "motion": "stretches Mn–O"}, {"frequency_cm-1": 637, "symmetry": "Au (∥ b)", "relative_intensity": 2, "raman_active": false, "kinetic_energy": "O 98%", "motion": "stretches Mn–O"}, {"frequency_cm-1": 661, "symmetry": "Bu (⊥ b)", "relative_intensity": 27, "raman_active": false, "kinetic_energy": "O 77%, Mn 22%", "motion": "stretches Mn–O"}, {"frequency_cm-1": 690, "symmetry": "Au (∥ b)", "relative_intensity": 13, "raman_active": false, "kinetic_energy": "O 83%, Mn 15%", "motion": "stretches Mn–O"}, {"frequency_cm-1": 705, "symmetry": "Bg", "relative_intensity": null, "raman_active": true, "kinetic_energy": "O 86%", "motion": "stretches Mn–O"}, {"frequency_cm-1": 719, "symmetry": "Ag", "relative_intensity": null, "raman_active": true, "kinetic_energy": "O 95%", "motion": "stretches Mn–O"}]}, "ground_state": {"method": "r²SCAN+U", "program": "dft", "energy_above_hull_meV_per_atom": 42, "magnetic_order": "antiferromagnetic"}, "notes_on_the_results": {"notes": ["The Born charges, as means over directions and each element's atoms, are 2.34 for Ni, 3.77 for Mn, −1.72 for O and −1.33 for F. A line's dipole needn't follow from the mean Born charges, since their principal values run from 2.68 to 5.63 for Mn, from −2.78 to −0.66 for O and from −2.26 to −0.59 for F."]}, "run_times": {"this_property": ["r²SCAN+U finite-difference Γ-point phonons with their ground state (24 atoms, 60 k-points, spin-polarised): 4.9 min on 16 vCPUs (AMD EPYC).", "r²SCAN+U single point with Berry-phase polarisation, 19 runs (24 atoms, 126 k-points, spin-polarised): 15 to 52 s each on 16 vCPUs (AMD EPYC), summing to 13 min.", "HSE06 single point (24 atoms, 16 k-points, spin-polarised): 29 s on 16 vCPUs (AMD EPYC).", "HSE06 DFPT permittivity and Born charges with their ground state (24 atoms, 16 k-points, further k-points of its own for the field's response, spin-polarised): 6.8 min on 16 vCPUs (AMD EPYC).", "Together these used 6.8 vCPU-hours."]}}